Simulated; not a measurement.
{"series": "Knocking P off bare InP(110), from atom 54", "what_changes": "the kick's angle from the normal, at one azimuth", "about": "These values are gathered from the members' own records, and the series may have further members that aren't given here. A pair of members is compared in the methods that have both. The methods disagree on it if two put it in opposite orders, each by more than any stated margin, and it's otherwise too close to tell if one is within that margin. Signs are counted likewise. A percentage is null where the mean size is within the margin. Agreement between methods doesn't show that they're right.", "quantities": [{"quantity": "the least kick that takes it off, in eV", "methods_and_checks": ["Molecular dynamics in r²SCAN in VASP, on few k-points, with each threshold found to within 3%. Where surfaces are compared, each has one site, chosen for its few bonds to the host, and beside a foreign atom if any is. It needn't be the easiest site. A group's atoms all get the same velocity, and the threshold for a recoil of just one of them could be quite different. A sample was searched again in other functionals. Three thresholds in r²SCAN were checked against electron-beam damage. A threshold's largest part is the energy to free an atom, which was checked by 24 elements' cohesive energies, without zero-point or spin–orbit terms. In r²SCAN those are a mean of 0.36 eV (6%) off, and the differences between elements 0.51 eV (25%), of which 94% have the right sign. The three thresholds meet the marks that were set beforehand, and those differences miss theirs, of 20%. Neither check has a surface of this sort, so it's unchecked."], "members": [{"member": "0°", "r²SCAN": 6.45}, {"member": "25°", "r²SCAN": 7.09, "PBEsol": 7.47, "RPBE": 6.45}, {"member": "50°", "note": "It probably has to squeeze past another atom.", "r²SCAN": 6.79}]}, {"quantity": "the frozen removal energy, in eV", "methods_and_checks": ["In VASP, on few k-points. The energy to take the kicked atoms far away with every atom frozen, theirs and the slab's, as single points on the r²SCAN structure. The slab and the free atoms are each neutral, and each the lowest that a few starting spins led to. The other methods start from r²SCAN's electronic states, and only rVV10 has long-range dispersion. Nothing relaxes, so it's more than a desorption energy. It can't be measured."], "members": [{"member": "0°", "r²SCAN": 5.42, "r²SCAN+rVV10": 5.57, "PBEsol": 5.66, "RPBE": 4.83, "HSE06": 5.44}, {"member": "25°", "r²SCAN": 5.42, "r²SCAN+rVV10": 5.57, "PBEsol": 5.66, "RPBE": 4.83, "HSE06": 5.44}, {"member": "50°", "r²SCAN": 5.42, "r²SCAN+rVV10": 5.57, "PBEsol": 5.66, "RPBE": 4.83, "HSE06": 5.44}], "agreement": {"margin": 0.1, "all methods": {"on_each_member's_sign": {"agree": 3, "disagree": 0}, "on_each_pair's_order": {"agree": 0, "disagree": 0, "too_close_to_tell": 3}}, "r²SCAN+rVV10 against r²SCAN": {"on_each_member's_sign": {"agree": 3, "disagree": 0}, "on_each_pair's_order": {"agree": 0, "disagree": 0, "too_close_to_tell": 3}, "mean_difference": 0.15, "mean_absolute_difference_as_percent_of_the_mean_size": 2.8, "mean_absolute_difference_in_changes_between_members_as_percent_of_their_mean_size": null}, "PBEsol against r²SCAN": {"on_each_member's_sign": {"agree": 3, "disagree": 0}, "on_each_pair's_order": {"agree": 0, "disagree": 0, "too_close_to_tell": 3}, "mean_difference": 0.24, "mean_absolute_difference_as_percent_of_the_mean_size": 4.4, "mean_absolute_difference_in_changes_between_members_as_percent_of_their_mean_size": null}, "RPBE against r²SCAN": {"on_each_member's_sign": {"agree": 3, "disagree": 0}, "on_each_pair's_order": {"agree": 0, "disagree": 0, "too_close_to_tell": 3}, "mean_difference": -0.59, "mean_absolute_difference_as_percent_of_the_mean_size": 10.9, "mean_absolute_difference_in_changes_between_members_as_percent_of_their_mean_size": null}, "HSE06 against r²SCAN": {"on_each_member's_sign": {"agree": 3, "disagree": 0}, "on_each_pair's_order": {"agree": 0, "disagree": 0, "too_close_to_tell": 3}, "mean_difference": 0.02, "mean_absolute_difference_as_percent_of_the_mean_size": 0.4, "mean_absolute_difference_in_changes_between_members_as_percent_of_their_mean_size": null}}}]}